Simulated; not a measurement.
{"formula": "TbAgSe2", "space_group": "I4_1md", "property": "phonon spectrum", "method": {"name": "harmonic phonons by finite displacements in r²SCAN", "program": "Our DFT code for the forces and phonopy 4.13 for the interpolation, with our own scripts for the force constants and sums", "known_error": "In our tests of r²SCAN, 11 of 136 crystals with a measured structure had an imaginary mode, and in 7 crystals whose lowest mode was at 20i to 73i cm⁻¹, VASP's lay within 9 cm⁻¹ of it."}, "notes": ["The force constants are from frozen waves at 4 distinct wavevectors, on a superlattice that is at least 11 Å across.", "The LO–TO splitting is from Born charges and ε∞ found by perturbation theory in our DFT code with r²SCAN.", "The optical frequencies at Γ are without the shift of the longitudinal modes.", "The zone's boundary is listed only where a wave doubles the cell.", "The dispersion's lines are in the reciprocal axes of the conventional cell, and run from Γ up to the wave that doubles the primitive cell. A point with * is interpolated, which is least sure for the lowest branches, and can make a real mode imaginary. At ζ = 0 the longitudinal modes have their shift for that direction.", "A negative frequency is an imaginary one.", "Wavevectors q are in the reciprocal axes of the conventional cell.", "Our tests of these vibrations against measurement had no crystal with a partly filled 4f shell in the core.", "The remaining notes are on the crystal's structure and ground state.", "Tb is calculated as trivalent, with its 4f electrons held in the core, so their moment and levels are left out. Its PAW file is pslibrary's, regenerated with an added f projector that was set by agreement with VASP.", "r²SCAN puts Cu's and Ag's filled d levels too high, so such a compound's gap is typically 0.6 to 1.1 eV too narrow, and can close."], "caution": "Some of these results are doubtful; see the notes after them.", "values": {"has_imaginary_modes": true, "most_imaginary_frequency_cm-1": -53, "most_imaginary_at": "q = (1/2, 1/2, 0)", "highest_frequency_cm-1": 219, "optical_frequencies_at_gamma_cm-1": [-22, -22, -6, -6, 43, 48, 54, 54, 86, 86, 91, 104, 104, 130, 140, 145, 161, 173, 173, 186, 186], "highest_longitudinal_frequency_at_gamma_cm-1": 219, "frequencies_at_zone_boundary_cm-1": {"q = (1/2, 1/2, 0)": [-53, -53, 37, 37, 43, 43, 64, 64, 65, 65, 116, 116, 118, 118, 124, 124, 143, 143, 154, 154, 167, 167, 206, 206], "q = (0, 0, 1)": [-22, -22, -9, -9, 26, 26, 37, 37, 53, 53, 72, 72, 86, 86, 105, 105, 142, 142, 166, 166, 169, 169, 187, 187], "q = (1/2, 0, 1/2)": [-14, 20, 30, 31, 36, 47, 55, 57, 66, 80, 89, 95, 99, 113, 115, 119, 137, 142, 151, 155, 169, 184, 194, 198]}, "dispersion_cm-1": {"(ζ, 0, 0)": {"ζ = 0": [-22, -21, -6, -6, 0, 0, 0, 43, 48, 54, 54, 86, 91, 94, 104, 125, 130, 141, 145, 161, 173, 185, 186, 219], "ζ = 1/4*": [-18, 14, 22, 22, 27, 39, 46, 50, 55, 64, 89, 92, 94, 97, 109, 115, 134, 142, 144, 159, 171, 185, 188, 212], "ζ = 1/2*": [-14, 20, 31, 32, 39, 43, 57, 58, 66, 78, 90, 95, 99, 113, 115, 120, 139, 144, 145, 156, 169, 184, 193, 199], "ζ = 3/4*": [-18, 12, 28, 30, 34, 38, 45, 55, 58, 67, 80, 89, 92, 96, 104, 110, 140, 143, 150, 158, 169, 186, 189, 194], "ζ = 1": [-22, -22, -9, -9, 26, 26, 37, 37, 53, 53, 72, 72, 86, 86, 105, 105, 142, 142, 166, 166, 169, 169, 187, 187]}, "(ζ, ζ, 0)": {"ζ = 0": [-22, -21, -6, -6, 0, 0, 0, 43, 48, 54, 54, 86, 91, 94, 104, 125, 130, 141, 145, 161, 173, 185, 186, 219], "ζ = 1/8*": [-13, -6, 16, 20, 23, 34, 41, 43, 47, 66, 69, 85, 91, 93, 108, 123, 132, 143, 144, 159, 172, 184, 189, 217], "ζ = 1/4*": [11, 17, 28, 33, 40, 45, 50, 59, 75, 76, 79, 91, 95, 98, 117, 122, 138, 142, 146, 156, 169, 179, 195, 213], "ζ = 3/8*": [-34, -34, 34, 38, 41, 44, 57, 63, 65, 70, 104, 110, 111, 113, 122, 123, 141, 146, 148, 155, 166, 172, 202, 209], "ζ = 1/2": [-53, -53, 37, 37, 43, 43, 64, 64, 65, 65, 116, 116, 118, 118, 124, 124, 143, 143, 154, 154, 167, 167, 206, 206]}, "(0, 0, ζ)": {"ζ = 0": [-22, -22, -6, -6, 0, 0, 0, 43, 52, 54, 54, 86, 86, 91, 104, 104, 140, 145, 161, 173, 173, 186, 186, 189], "ζ = 1/4*": [-22, -22, -6, -6, 9, 9, 23, 42, 50, 54, 54, 86, 86, 88, 104, 104, 140, 147, 159, 172, 172, 186, 186, 187], "ζ = 1/2*": [-22, -22, -8, -8, 18, 18, 39, 40, 50, 53, 53, 81, 86, 86, 104, 104, 140, 151, 157, 171, 171, 181, 186, 186], "ζ = 3/4*": [-22, -22, -9, -9, 24, 24, 38, 39, 53, 53, 63, 76, 86, 86, 105, 105, 140, 148, 160, 170, 170, 174, 187, 187], "ζ = 11/12*": [-22, -22, -9, -9, 26, 26, 37, 37, 53, 53, 69, 73, 86, 86, 105, 105, 141, 144, 164, 169, 169, 169, 187, 187], "ζ = 1": [-22, -22, -9, -9, 26, 26, 37, 37, 53, 53, 72, 72, 86, 86, 105, 105, 142, 142, 166, 166, 169, 169, 187, 187]}}, "density_of_states": {"bin_width_cm-1": 20, "percent_of_modes": [4, 11, 12, 10, 9, 12, 6, 13, 7, 6, 4], "percent_imaginary": 4.8}, "mean_frequency_cm-1": null, "zero_point_energy_meV_per_atom": null, "vibrational_entropy_J_per_K_mol_atoms": null, "isochoric_heat_capacity_J_per_K_mol_atoms": null}, "structure": {"cell": {"a": 5.677, "c": 12.34}, "sites": [["Ag", "4a", 0, 0, 0], ["Tb", "4a", 0, 0, 0.4642], ["Se", "4a", 0, 0, 0.2293], ["Se", "4a", 0, 0, 0.6956]], "relaxed_in": "r²SCAN", "starting_structure": "a calculated one from the Materials Project"}, "ground_state": {"method": "r²SCAN", "program": "our DFT code", "energy_above_hull_meV_per_atom": 39, "magnetic_order_without_4f_moments": "none"}, "notes_on_the_results": {"notes": ["There are imaginary modes at 4 of the 4 wavevectors that were calculated. The lowest calculated mode is 53i cm⁻¹ at q = (1/2, 1/2, 0). It has 96% of its kinetic energy on Se, and moves the atoms mostly perpendicular to c. Se moves furthest. So the crystal would distort at 0 K, unless zero-point motion prevents it. Heat can make such a structure stable, which harmonic phonons can't show.", "The sums over the modes don't count as values, since they need every mode to be real. With every imaginary mode, which is 4.8% of all, taken as a real one of the same size, the sums over the zone give a mean frequency of 99 cm⁻¹, a zero-point energy of 18.3 meV per atom, and at 298 K an entropy of 49.9 and a heat capacity of 24.3 J/(K·mol of atoms).", "The remaining notes are on the crystal's structure and ground state.", "The crystal's relaxation moved far from the starting structure.", "The crystal lies 39 meV per atom above another structure of this formula, one built by analogy with a form of TbAgTe₂, in space group P-42_1m."]}, "run_times": {"this_property": ["Our DFT code, r²SCAN single point, 11 runs (8 atoms, 128 k-points): 33 to 67 s each on 4 vCPUs (AMD EPYC), summing to 8.4 min.", "Our DFT code, r²SCAN single point, 27 runs (16 atoms, 64 k-points): 18 to 30 s each on 16 vCPUs, summing to 11 min.", "Our DFT code, r²SCAN DFPT permittivity and Born charges with their ground state (8 atoms, 75 k-points, 144-point k-mesh for the field's response in a reduced basis): 6.9 min on 4 vCPUs (AMD EPYC).", "Our DFT code, r²SCAN DFPT permittivity and Born charges with their ground state (8 atoms, 288 k-points, 1,152-point k-mesh for the field's response in a reduced basis): 3.7 min on 16 vCPUs (AMD EPYC).", "phonopy, phonon spectrum and thermal properties from given force constants (8 atoms): 2 s on 4 vCPUs (Intel Xeon).", "phonopy, phonon density of states from given force constants (8 atoms): 2 s on 4 vCPUs (Intel Xeon).", "phonopy, phonon dispersion from given force constants (8 atoms): 1 s on 4 vCPUs (Intel Xeon).", "Together these used 5.1 vCPU-hours."]}}